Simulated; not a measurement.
{"formula": "Ti4CoIr3", "space_group": "I4/mmm", "property": "magnetic ground state among collinear orders", "method": {"name": "r²SCAN", "program": "dft", "known_error": "On metals of V to Ni other than oxides and halides in our tests, it told rightly whether a magnet has a net moment or is an antiferromagnet in 82 of 96, made strong magnets' net moments 14% too large on average, and gave moments to 13 of 22 that have no magnetic order. Its competing phases and elements may have used any of our builds. Put on one zero, their energies agreed within 0.13 meV per atom in nine of ten, but about one magnetic run in fifty ended in another state."}, "notes": ["The moments are spins alone, and a site's is that within a sphere whose radius is about 0.4 of its atom's shortest bond.", "The values with spin–orbit coupling rest on a further run, with no atom moved and the spins started along c. All the others leave it out.", "r²SCAN puts the magnetic metals Cr, Fe and Co too low in energy beside many of their compounds, so one that has been made can seem unstable, most of all where that element is among its competing phases.", "Plain r²SCAN's moments in the antiferromagnetic metals that we tested were about right where the measured ones are large, but 1 to 2 μB too high where those are about 2 μB or less. Plain r²SCAN also gives moments, small or large, to many metals that have no magnetic order."], "caution": "Some of these results are doubtful; see the notes after them.", "values": {"magnetic_order": "antiferromagnetic", "kind_of_order_is_decided_in_this_method": false, "net_moment_μB_per_formula_unit": 0.0, "site_moments_μB": {"Co": [1.74, -1.74]}, "with_spin_orbit": {"sizes_of_spin_moments_μB": {"Co": 1.74}}, "without_it_on_the_same_k_points": {"sizes_of_spin_moments_μB": {"Co": 1.74}}, "list_of_orders": [{"order": "parallel spins", "energy_meV_per_magnetic_atom": 0}, {"order": "the ground state's order (spins opposed in half of the Co–Co pairs at 4.37 Å and half at 6.86 Å)", "energy_meV_per_magnetic_atom": 0.3}, {"order": "spins opposed in none of the Co–Co pairs at 4.37 Å and all at 6.86 Å", "energy_meV_per_magnetic_atom": 4.9}, {"order": "spins opposed in all of the Co–Co pairs at 4.37 Å and half at 6.86 Å", "energy_meV_per_magnetic_atom": 9.2}]}, "structure": {"cell": {"a": 4.373, "c": 12.243}, "sites": [["Ti", "8g", 0, 0.5, 0.1226], ["Co", "2a", 0, 0, 0], ["Ir", "2b", 0, 0, 0.5], ["Ir", "4e", 0, 0, 0.2394]], "relaxed_in": "r²SCAN", "starting_structure": "a calculated one from the Alexandria database"}, "ground_state": {"method": "r²SCAN", "program": "dft", "energy_above_hull_meV_per_atom": 27}, "notes_on_the_results": {"notes": ["By their coarse meshes of k-points, the list's energies can be several meV off.", "The magnetic order is undecided, since the lowest states are too close to rank with confidence. One of them has a net moment of 2.3 μB per formula unit, and the values are for another. Spins are opposed in half of the Co–Co pairs at 4.37 Å and in all at 6.18 Å. The spins form alternating (101) layers, 4.1 Å apart.", "This is the lowest state found from five collinear starts. The list's distances and energies, per Co, are from rougher runs with fewer k-points, on the structure relaxed from parallel spins. With the full k-points, and relaxed only where that promised a gain, this state lies 1.7 meV per Co below parallel spins. Relaxing this order promised next to no gain, so its structure is the one to which the parallel start relaxed. The list leaves out the state without moments, which lies at +761."]}}